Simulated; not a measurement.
{"formula": "C22H30O6S2", "space_group": "P-1", "property": "orbital make-up of the electronic states", "method": {"name": "r²SCAN+rVV10, with Löwdin's projections of the states", "program": "our DFT code", "known_error": "In our tests on 61 crystals, our DFT code and VASP agreed within 0.05 eV on a centre and 1 point on a share nine times in ten, but another choice of orbitals often changes a share by 10 to 60% of itself, and typically moves a centre by 0.1 eV, or by 0.3 for an early metal's d and 0.7 for a metal's p."}, "notes": ["Our DFT code projects the states on free atoms' orbitals, made orthogonal by Löwdin's method, and our own script averages over energy, so counts and shares are approximate.", "A shell's centre is the mean energy of the middle 80% of its filled states, over all its element's atoms, and its marks are the means around their 10% and 90% points. Its count includes its share of the bonds, so a formally empty shell has one too.", "Energies are from the valence-band top, and states are counted down to −12 eV. A shell may have gaps between its marks, so its centre is a mean and needn't be a level. Weight in a distant band can pull a mark far out, and the centre too.", "The shares of the highest filled and the lowest empty state are means over any states that are degenerate with them. Those within 0.3 eV can differ, since a flatter band nearby can outweigh that state.", "The rest of the states lies in shells that aren't named, such as most elements' outer s, or in no orbital, as between the atoms."], "caution": "Some of these results are doubtful; see the notes after them.", "values": {"filled_shells": {"C 2p": {"electrons_per_atom": 2.9, "centre_eV": -4.87, "lower_mark_eV": -9.1, "upper_mark_eV": -2.0}, "H 1s": {"electrons_per_atom": 0.7, "centre_eV": -5.09, "lower_mark_eV": -9.8, "upper_mark_eV": -2.3}, "O 2p": {"electrons_per_atom": 4.6, "centre_eV": -4.19, "lower_mark_eV": -7.9, "upper_mark_eV": -1.9}, "S 3p": {"electrons_per_atom": 1.7, "centre_eV": -7.36, "lower_mark_eV": -10.3, "upper_mark_eV": -5.3}}, "shares_within_0.3_eV_of_the_valence_band_top_percent": {"C 2p": 65, "O 2p": 30, "H 1s": 3, "the rest": 1}, "shares_within_0.3_eV_of_the_conduction_band_bottom_percent": {"C 2p": 82, "O 2p": 10, "S 3p": 4, "the rest": 4}, "shares_of_the_highest_filled_state_percent": {"C 2p": 65, "O 2p": 30, "H 1s": 3, "the rest": 1}, "shares_of_the_lowest_empty_state_percent": {"C 2p": 82, "O 2p": 9, "S 3p": 4, "the rest": 4}}, "structure": {"cell": {"a": 5.565, "b": 10.116, "c": 10.813, "alpha": 62.08, "beta": 85.21, "gamma": 77.13}, "sites": [["C", "2i", 0.0014, 0.188, 0.4754], ["C", "2i", 0.0676, 0.3624, 0.9942], ["C", "2i", 0.0619, 0.6945, 0.4702], ["C", "2i", 0.1386, 0.6093, 0.9315], ["C", "2i", 0.1546, 0.8629, 0.8707], ["C", "2i", 0.2129, 0.4712, 0.9235], ["C", "2i", 0.226, 0.2053, 0.383], ["C", "2i", 0.2627, 0.7372, 0.8598], ["C", "2i", 0.2731, 0.7227, 0.3684], ["C", "2i", 0.3455, 0.6042, 0.3153], ["C", "2i", 0.4683, 0.3494, 0.7985], ["H", "2i", 0.0325, 0.073, 0.5646], ["H", "2i", 0.101, 0.3023, 0.5827], ["H", "2i", 0.1072, 0.579, 0.5587], ["H", "2i", 0.1588, 0.8031, 0.5828], ["H", "2i", 0.2013, 0.3206, 0.2947], ["H", "2i", 0.1823, 0.5941, 0.2733], ["H", "2i", 0.2123, 0.9699, 0.8343], ["H", "2i", 0.2211, 0.8361, 0.2791], ["H", "2i", 0.2609, 0.1236, 0.3408], ["H", "2i", 0.2974, 0.3447, 0.759], ["H", "2i", 0.3912, 0.1867, 0.4421], ["H", "2i", 0.4306, 0.7277, 0.8039], ["H", "2i", 0.4221, 0.4913, 0.4006], ["H", "2i", 0.4341, 0.7261, 0.4182], ["H", "2i", 0.4582, 0.7625, 0.1142], ["O", "2i", 0.0664, 0.1582, 0.8996], ["O", "2i", 0.3321, 0.0774, 0.1053], ["O", "2i", 0.4135, 0.4631, 0.8476], ["S", "2i", 0.1068, 0.1675, 0.0253]], "relaxed_in": "r²SCAN+rVV10", "starting_structure": "a measured one from the Crystallography Open Database"}, "ground_state": {"method": "r²SCAN+rVV10", "program": "our DFT code", "energy_above_hull_meV_per_atom": 197, "magnetic_order": "none"}, "notes_on_the_results": {"notes": ["What a shell has below the lowest energy that is counted, as in the 2s bands of N, O and F, is left out, so its count can be short. That limit may run through a band here, so the marks and centres of S 3p may depend on it.", "The remaining notes are on the crystal's structure and ground state.", "Its volume ends 7% smaller than in the measured structure from which it began. The calculation leaves out thermal and zero-point expansion.", "In our tests on crystals of molecules, so narrow a gap in r²SCAN+rVV10 was typically 25 to 40% narrower than HSE06's, which may itself be too narrow."]}, "run_times": {"this_property": ["Our DFT code, r²SCAN+rVV10 single point with density of states (60 atoms, 45 k-points, 420-point k-mesh for the density of states): 2.1 min on 16 vCPUs (AMD EPYC)."]}}